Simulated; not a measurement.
{"formula": "CaMg8", "space_group": "I4/mmm", "property": "relaxed structure and formation energy", "method": {"name": "r²SCAN", "program": "dft", "known_error": "On alloys and other crystals with few anions or none in our tests, it missed measured formation enthalpies by 0.05 eV per atom and volumes by 1.5% on average. Its competing phases and elements may have used any of our builds. Put on one zero, their energies agreed within 0.13 meV per atom in nine of ten, but about one magnetic run in fifty ended in another state."}, "notes": ["A learned potential took the relaxation's first steps, and DFT finished it. No distortion of lower symmetry was looked for, except any that an order of spins or orbitals brings, so the crystal may be unstable against one.", "The hull is built from a list of measured and predicted phases of these elements, in the same method. Most of those were relaxed by a learned potential and then loosely by DFT, which in a few left the potential's cell as it was.", "The states at the Fermi level are averaged over about 0.1 eV.", "A label such as Mg1 counts that element's sites, in the structure's order.", "The formation energy is relative to fcc Ca and hcp Mg.", "Our list of phases has no other structure of this formula, so none was compared."], "structure": {"cell": {"a": 9.697, "c": 4.676}, "sites": [["Ca", "2a", 0, 0, 0], ["Mg", "8h", 0.3257, 0.3257, 0], ["Mg", "8i", 0.3409, 0, 0]], "relaxed_in": "r²SCAN", "before_relaxation": {"source": "a calculated one from the Alexandria database", "space_group": "I4/mmm", "cell": {"a": 9.923, "c": 4.519}, "sites": [["Ca", "2a", 0, 0, 0], ["Mg", "8h", 0.3256, 0.3256, 0], ["Mg", "8i", 0.3387, 0, 0]]}}, "values": {"formation_energy_eV_per_atom": -0.003, "energy_above_hull_meV_per_atom": 41, "cohesive_energy_eV_per_atom": 1.76, "band_gap_eV": 0.0, "states_at_fermi_level_per_eV_per_atom": 0.47, "unenhanced_sommerfeld_coefficient_mJ_per_K2_per_mol_of_atoms": 1.1, "density_g_per_cm3": 1.77, "volume_Å3_per_atom": 24.43, "magnetic_order": "none", "dimensions_of_bonding": 3, "is_polar": false, "nearest_neighbours_Å": {"Mg–Mg": 3.09, "Ca–Mg": 3.31}, "neighbours": {"Ca": "12 Mg (4 at 3.31 and 8 at 3.34 Å) [cuboctahedron]", "Mg1": "10 Mg at 3.13 to 3.38 Å and 2 Ca at 3.34 Å [cuboctahedron]", "Mg2": "11 Mg at 3.09 to 3.31 Å and 1 Ca at 3.31 Å [cuboctahedron]"}, "lowest_mixture_of_other_formulas": [{"formula": "Mg", "share_of_atoms": 0.667}, {"formula": "CaMg2", "space_group": "P6_3/mmc", "share_of_atoms": 0.333, "formation_energy_eV_per_atom": -0.131, "structure_is_from": "the Materials Project"}], "energy_above_that_mixture_meV_per_atom": 41}, "notes_on_the_results": {"notes": ["The relaxed crystal is itself among the listed phases, one from Alexandria.", "No moments survive from a start with parallel spins."]}, "run_times": {"relaxation_and_ground_state": ["The learned potential PET-MAD, first guess at the structure, which DFT may not use (9 atoms): 15 s on 4 vCPUs (AMD EPYC).", "r²SCAN single point, 3 runs (9 atoms): from 5 s (160 k-points, light settings) to 13 s (375 k-points) on 4 vCPUs, summing to 26 s.", "r²SCAN single point (9 atoms, 160 k-points, spin-polarised, light settings): 2 s on one H100 GPU.", "r²SCAN relaxation, 2 runs (9 atoms): 10 s (160 k-points, 7 steps) and 14 s (375 k-points, 5 steps) on 4 vCPUs (Intel Xeon 6975P-C).", "r²SCAN single point with band energies (9 atoms, 192 k-points, bands at 129 k-points): 10 s on 4 vCPUs (AMD EPYC 9R45).", "Together these used 5.0 vCPU-minutes and 2 s of an H100."]}}